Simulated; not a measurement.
{"material": "amorphous Zn₅₅Sn₃₀In₁₅ oxide", "nominal_atomic_percent": {"In": 6.32, "O": 57.89, "Sn": 12.63, "Zn": 23.16}, "how_its_cells_were_made": "The learned potential PET-MAD-S 1.6 cooled 6 melts of about 97 atoms (starting temperature 3300 to 3500 K) at 72 to 230 K/ps, with its pressure corrected to DFT's, to 45% of their starting temperature, and then to 300 K in a few ps. VASP, in r²SCAN+rVV10 without spin, then relaxed each glass's atoms and volume at 0 K. Springs kept the hot anions from pairing. So fast a quench leaves more disorder than a real glass has, and the composition may really crystallise or unmix.", "cell": "Number 1 of 6. One cell's values scatter about the glass's.", "atoms_in_the_cell": {"In": 6, "O": 58, "Sn": 13, "Zn": 23}, "structure": {"method": "A learned potential's quench, last relaxed in r²SCAN+rVV10 by our DFT code.", "cubic_cell_side_angstrom": 10.811, "positions_angstrom": {"In": [[3.06, 2.97, 8.12], [2.85, 6.22, 3.01], [0.32, 4.85, 10.19], [0.04, 7.11, 1.51], [1.38, 3.05, 5.25], [6.69, 1.16, 2.59]], "O": [[9.95, 4.97, 8.31], [3.83, 7.79, 1.94], [4.39, 3.04, 10.18], [7.82, 2.98, 2.84], [4.63, 4.3, 7.4], [5.58, 5.38, 4.93], [2.78, 8.98, 9.61], [8.09, 5.72, 4.58], [10.23, 1.23, 1.76], [5.64, 8.32, 10.26], [9.83, 4.86, 2.48], [7.37, 8.24, 6.56], [3.37, 7.19, 4.89], [3.96, 10.07, 4.5], [2.78, 1.76, 4.18], [7.0, 6.63, 1.68], [4.45, 5.94, 10.15], [10.48, 7.24, 5.91], [6.44, 0.4, 5.99], [0.77, 9.95, 3.83], [7.63, 3.23, 5.97], [5.47, 2.6, 4.16], [6.57, 8.4, 4.05], [2.47, 10.75, 1.34], [0.74, 8.72, 0.45], [10.41, 2.03, 4.45], [7.4, 5.3, 8.52], [4.29, 4.85, 2.02], [4.95, 0.37, 9.95], [7.29, 10.26, 8.89], [2.07, 4.12, 9.51], [2.18, 4.8, 6.78], [9.44, 10.04, 5.92], [9.62, 6.15, 0.08], [9.38, 2.0, 7.77], [1.71, 5.75, 0.91], [2.52, 2.91, 1.34], [9.61, 8.23, 8.81], [2.91, 4.41, 4.3], [9.39, 7.76, 2.98], [0.92, 6.76, 3.37], [6.74, 2.3, 8.58], [10.7, 4.62, 5.43], [1.43, 9.38, 7.28], [4.79, 1.65, 1.82], [8.12, 10.62, 3.48], [7.28, 1.1, 0.53], [1.47, 2.08, 7.06], [1.1, 6.69, 8.71], [10.21, 2.91, 10.03], [2.36, 1.24, 9.38], [7.83, 3.72, 10.78], [4.66, 7.0, 7.26], [4.47, 1.68, 7.08], [0.01, 10.63, 9.6], [4.44, 9.78, 7.53], [8.28, 9.25, 0.53], [6.03, 9.83, 1.94]], "Sn": [[3.28, 4.59, 0.22], [8.5, 3.51, 8.76], [3.86, 5.58, 5.99], [0.84, 8.63, 9.13], [6.98, 4.06, 4.31], [3.46, 1.37, 0.26], [5.83, 0.44, 7.97], [10.01, 6.08, 4.16], [0.47, 5.76, 7.05], [7.67, 8.44, 2.28], [3.81, 3.07, 2.98], [6.45, 10.05, 10.76], [7.57, 9.79, 5.27]], "Zn": [[10.07, 0.24, 3.53], [6.71, 6.87, 5.43], [6.0, 3.09, 6.93], [3.91, 8.7, 5.99], [9.23, 8.34, 6.96], [4.49, 1.01, 5.23], [9.03, 9.97, 9.57], [0.31, 1.62, 8.65], [6.22, 2.63, 10.51], [8.7, 6.55, 9.19], [2.79, 8.84, 0.72], [9.26, 2.15, 5.94], [5.33, 6.89, 0.77], [9.01, 2.02, 0.48], [2.76, 10.58, 8.19], [0.51, 10.78, 0.73], [5.53, 5.63, 8.6], [8.25, 5.18, 1.23], [4.38, 8.15, 8.83], [2.4, 10.8, 3.39], [4.76, 8.93, 3.2], [0.55, 9.39, 5.6], [9.9, 2.99, 2.83]]}}, "density": {"method": "The volume that VASP's r²SCAN+rVV10 gave after the learned potential's quench.", "known_error": "It was 4% from the measured density (root mean square) in 45 oxide glasses and dense films.", "g_per_cm3": 6.13}, "thermal_conductivity": {"method": "Calculated by the harmonic theory of Allen and Feldman, in r²SCAN+rVV10 without spin, by our plane-wave PAW DFT code. That relaxed the cell's atoms again at its volume, to 0.003 eV/Å, and found its force constants by perturbation theory, at 500 eV and Γ. They were interpolated to 4×4×4 wavevectors, with the long-ranged forces of the Born charges. A mode's diffusivity sums its couplings to the others by the heat flux, and we gave that sum's delta function a Gaussian's standard deviation of 0.98 meV, which is four spacings of the lower half of the modes. The modes have Bose–Einstein statistics, and the structure is frozen at every temperature. Anharmonicity, the long free paths of sound waves, any electrons' heat and a film's interfaces are left out.", "known_error": "It usually reads low, and it failed its check on films. For about 55 bulk oxide glasses at room temperature, it gave a median 0.8 of the measured value, and 0.65 to 1.1 for eight in ten. About a quarter of those were measured as diffusivities, which we multiplied by our own heat capacities. For 19 oxide and nitride films the median was 0.8 too, but that range was 0.5 to 1.6, and it predicted the changes between one laboratory's films no better than assuming none. In–Zn and In–Ga–Zn oxides read 0.45 to 0.75, and no oxide of Hf or Zr could be checked. Other temperatures are nearly unchecked, and the cold values can be much lower still, as Si₃N₄'s was at 100 K.", "at_300_k_w_per_m_k": 0.744, "along_x_y_and_z_at_300_k_w_per_m_k": [0.752, 0.734, 0.746], "by_temperature_w_per_m_k": {"100 K": 0.429, "150 K": 0.556, "200 K": 0.642, "250 K": 0.702, "300 K": 0.744, "400 K": 0.795, "500 K": 0.822, "600 K": 0.838}}, "dielectric_response": {"method": "Perturbation theory in r²SCAN+rVV10 by our DFT code, on a shifted 2×2×2 mesh, with the ions' part from the harmonic modes at Γ. One soft mode can dominate that part in a cell.", "known_error": "These weren't themselves checked against measurements. In 356 oxide cells both constants were a median 2% above those of a method in VASP, whose static constant erred by about 25% against measured oxides. That one was 1.6 to 1.8 times too high for five of nine films with much La or Zr, and only 0.4 to 0.6 of the four highest measured constants, those of Nb₂O₅, SrTa₂O₆, LaLuO₃ and a bismuth borate.", "electronic_dielectric_constant": 4.22, "static_dielectric_constant": 13.3, "mean_born_charges_e": {"In": 3.31, "O": -2.06, "Sn": 3.9, "Zn": 2.14}}, "notes_on_the_results": {"remarks": ["2 of the 6 melts showed Bragg peaks at first, and ended amorphous only when cooled again, faster."]}, "run_times": ["r²SCAN+rVV10 relaxation, perturbation theory with a field and Allen–Feldman sums in our DFT code (100 atoms): 670 s on 16 vCPUs (AMD EPYC)."]}